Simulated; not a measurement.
{"material": "amorphous SiO₂/largely crystalline HfO₂ with an oxide layer of 75% Na and 25% Mo", "family": "dipole layers between amorphous silica and largely crystalline hafnia", "design": {"dopant": "Na", "codopant": "Mo", "share": 25}, "added_cations_1e14_per_cm2": {"Mo": 1.81, "Na": 5.44}, "method": "Learned potentials made this structure. NEP89 quenched the two films, and PET-MAD relaxed them, and then, with every mass set to 25 u, melted the middle of the stack at 5000 K, held it at 3200 K for 4.5 ps, cooled it to 1400 K in 9 ps and then to 100 K, and relaxed it. r²SCAN at 500 eV (PAW, Γ point, dipole correction) then relaxed it for up to 12 steps, towards 0.12 eV/Å. Atoms tagged 0 stayed where the potentials put them, and those tagged 2 moved as one body. The undoped stacks' and crystalline oxides' values were calculated beforehand in the DFT code, with the same PAW files. A threshold shift is the vacuum step of a blank, which is the same stack with a layer of HfO₂, less this stack's.", "check_against_measurements": "This method missed its check: for six elements, differences between mean shifts were 0.32 V off, where 0.25 was allowed and predicting no change gives 0.44. That supports a large change's direction, and not its size. The other quantities are unchecked. No measured shift was compared for Mo. No measured shift was compared for Na.", "limits": "There is no silicon channel, gate metal or fixed charge, and the layer was put at the interface by hand. The potentials have no explicit long-range electrostatics. PET-MAD's energies favour large dipoles more than r²SCAN's do, so it probably exaggerates differences between layers. The slab's free faces can set its gap. The melt's height is fixed by an assumed volume for each oxide, which the added thickness mostly repeats.", "note": "This is one small glass. Its step scatters from glass to glass by 0.6 to 1.2 V, depending on the layer, so only the mean of many is a prediction. A state's shares are as the DFT code divides it among the atoms, and another division would give other shares.", "zero_of_the_shifts": "The blank only adds HfO₂ to HfO₂, which should shift nothing, yet its vacuum step lies 0.26 ± 0.05 V from that of the stack with no layer, for an unknown cause. So the zero of these shifts is unsure by about that much, and those from the blank were mostly more negative than the measured ones.", "threshold_shift_of_all_cells_V": {"mean": -1.388, "standard_error": 0.07, "cells": 127, "mean_from_the_stack_with_no_layer": -1.122}, "r2SCAN": {"vacuum_step_hafnia_less_silica_eV": -0.383, "slab_gap_eV": 2.418, "highest_filled_state_shares": {"O": 0.94, "Si": 0.05, "Hf": 0.0, "Mo": 0.0, "Na": 0.01}, "lowest_empty_state_shares": {"O": 0.4, "Si": 0.0, "Hf": 0.05, "Mo": 0.54, "Na": 0.01}, "threshold_shift_V": -1.472, "largest_force_left_eV_per_angstrom": 0.094, "dopants": {"Mo": {"effective_coordination_number": 4.05, "oxygen_bond_angstrom": 1.796, "share_of_its_oxygens_on_Si": 0.0, "share_of_its_oxygens_on_Hf": 0.67}, "Na": {"effective_coordination_number": 4.14, "oxygen_bond_angstrom": 2.379, "share_of_its_oxygens_on_Si": 0.36, "share_of_its_oxygens_on_Hf": 0.64}}, "Si_O_Si_bridges": 45, "oxygens_on_one_Si": 6, "O_O_bonds": 0}, "structure_from_the_learned_potentials": {"cell_angstrom": [10.5, 10.5, 29.0], "elements": "O O O O O O O O O O Si O O Si O Si O Si Si Si O O Si O Si Si O O O O O O O O O Si Si Si Si O O O O Si Si Si Si O O O O O O Si O Si Si Si O Si Si O O O Si O O O O O O O Hf O O Hf O O O Hf Hf O Hf O Hf Hf Hf Hf O Hf O O Hf O O O Hf Hf Hf O O O O O O O O O O O O Hf Hf O Hf Hf O O O Hf O O Hf O O O O O Hf O O O O O O Hf O O Hf O O O O Hf O O O O Mo Na Na O O O O Na Na O Na Mo Na", "tags": "00000010100110011001011100111000000101111111001101010010101110101011111111121122221111221121212211222221111222121122121111112121212212212211222211111111111111111", "positions_angstrom": [[5.554, 1.892, 6.378], [6.562, 4.452, 5.869], [10.26, 9.547, 7.815], [0.335, 1.472, 8.934], [4.855, 10.169, 7.742], [3.696, 0.195, 5.401], [8.093, 5.82, 16.27], [0.95, 10.071, 5.488], [0.631, 8.84, 15.479], [6.982, 8.707, 7.843], [5.445, 3.518, 6.672], [4.291, 7.247, 13.952], [4.773, 1.166, 11.505], [2.313, 3.588, 6.305], [0.058, 5.784, 8.081], [3.633, 6.989, 9.786], [4.59, 4.899, 12.549], [0.138, 5.9, 6.466], [1.889, 1.726, 8.537], [4.822, 7.824, 12.588], [4.656, 7.613, 8.647], [2.116, 7.104, 9.187], [1.013, 7.957, 14.178], [8.093, 3.958, 9.944], [2.177, 0.62, 5.862], [10.296, 10.442, 9.144], [2.004, 4.037, 14.906], [2.126, 0.772, 12.107], [8.791, 2.371, 12.007], [8.821, 9.131, 5.784], [3.919, 3.954, 6.214], [5.776, 3.847, 8.262], [0.394, 7.495, 6.116], [2.238, 0.575, 7.47], [6.264, 9.827, 5.602], [5.786, 10.376, 11.54], [7.304, 8.705, 6.23], [3.228, 1.601, 11.25], [0.858, 6.093, 9.423], [1.468, 8.902, 12.902], [8.878, 10.402, 9.794], [6.171, 5.551, 10.238], [3.874, 7.698, 11.224], [2.558, 4.614, 11.029], [7.601, 5.665, 6.312], [6.919, 4.729, 9.066], [8.603, 0.899, 12.677], [5.186, 9.395, 12.67], [7.612, 5.646, 7.934], [3.675, 5.38, 10.132], [9.173, 5.46, 5.865], [10.051, 0.151, 12.515], [2.057, 3.175, 7.853], [10.387, 9.056, 6.272], [0.883, 9.795, 10.318], [5.102, 0.3, 6.258], [5.952, 5.421, 11.867], [5.566, 8.991, 8.608], [1.286, 4.622, 10.005], [0.965, 10.094, 11.906], [8.452, 3.853, 11.543], [7.103, 7.134, 5.775], [6.228, 6.983, 12.275], [1.957, 2.213, 5.439], [0.19, 6.016, 12.14], [1.336, 4.87, 5.955], [5.86, 9.543, 10.115], [9.7, 4.746, 12.089], [1.824, 5.506, 12.268], [10.486, 6.743, 10.666], [2.987, 1.512, 9.68], [7.278, 0.245, 11.994], [4.324, 4.185, 17.365], [3.675, 2.1, 17.53], [8.489, 7.24, 19.947], [1.28, 7.348, 22.066], [6.646, 7.689, 18.111], [8.1, 4.923, 19.182], [8.279, 5.983, 23.542], [10.03, 4.683, 23.171], [4.782, 2.099, 22.069], [4.782, 5.98, 23.538], [9.945, 5.941, 19.408], [8.242, 2.004, 19.944], [8.25, 0.872, 16.282], [8.523, 8.505, 18.241], [6.528, 9.932, 23.168], [6.532, 4.687, 23.169], [10.005, 4.448, 17.808], [6.53, 0.915, 19.415], [6.528, 8.46, 21.776], [4.662, 4.681, 15.47], [1.279, 2.098, 22.07], [1.244, 6.68, 19.994], [1.278, 8.788, 23.591], [8.278, 0.73, 23.546], [4.719, 8.383, 18.092], [9.87, 0.848, 19.405], [10.028, 9.934, 23.169], [3.031, 3.209, 21.785], [10.03, 3.21, 21.783], [8.277, 8.789, 23.588], [4.783, 3.54, 23.596], [2.485, 0.713, 15.195], [10.461, 9.516, 18.806], [4.74, 7.286, 19.968], [2.474, 4.725, 17.993], [4.776, 0.73, 23.541], [10.03, 8.459, 21.779], [3.03, 8.461, 21.779], [2.428, 10.377, 17.819], [8.279, 7.348, 22.064], [3.078, 6.057, 19.376], [10.365, 7.003, 13.369], [4.779, 7.348, 22.064], [3.031, 4.683, 23.171], [1.282, 1.686, 19.815], [1.28, 5.979, 23.539], [4.812, 10.056, 19.214], [6.224, 5.822, 19.32], [10.179, 7.214, 17.815], [9.785, 1.363, 17.469], [1.18, 8.798, 17.422], [8.064, 10.054, 19.393], [8.28, 3.54, 23.596], [8.382, 9.435, 16.515], [10.027, 5.931, 21.584], [8.169, 3.078, 16.056], [8.28, 2.097, 22.071], [4.813, 1.974, 19.97], [1.279, 3.537, 23.599], [3.022, 0.682, 21.584], [8.314, 1.054, 14.254], [3.03, 5.932, 21.585], [10.025, 0.681, 21.586], [3.182, 0.936, 19.393], [4.779, 8.788, 23.592], [6.527, 0.682, 21.585], [3.237, 5.341, 14.191], [2.737, 7.74, 18.098], [1.277, 0.729, 23.543], [6.531, 5.932, 21.581], [6.532, 3.21, 21.782], [3.028, 9.935, 23.169], [2.888, 3.155, 11.632], [4.714, 6.252, 17.682], [7.137, 4.397, 12.377], [4.574, 9.509, 16.374], [8.215, 4.402, 17.231], [1.188, 2.832, 17.274], [0.794, 5.538, 16.25], [4.627, 4.655, 19.57], [1.957, 6.816, 14.808], [6.676, 1.136, 17.464], [5.048, 1.52, 15.17], [5.953, 6.742, 15.579], [6.272, 3.235, 14.324], [6.381, 4.211, 17.74], [8.196, 8.425, 10.196], [3.896, 0.712, 16.158], [1.362, 2.224, 13.835]]}, "structure_after_r2SCAN": {"cell_angstrom": [10.5, 10.5, 29.0], "elements": "O O O O O O O O O O Si O O Si O Si O Si Si Si O O Si O Si Si O O O O O O O O O Si Si Si Si O O O O Si Si Si Si O O O O O O Si O Si Si Si O Si Si O O O Si O O O O O O O Hf O O Hf O O O Hf Hf O Hf O Hf Hf Hf Hf O Hf O O Hf O O O Hf Hf Hf O O O O O O O O O O O O Hf Hf O Hf Hf O O O Hf O O Hf O O O O O Hf O O O O O O Hf O O Hf O O O O Hf O O O O Mo Na Na O O O O Na Na O Na Mo Na", "tags": "00000010100110011001011100111000000101111111001101010010101110101011111111121122221111221121212211222221111222121122121111112121212212212211222211111111111111111", "positions_angstrom": [[5.554, 1.892, 6.378], [6.562, 4.452, 5.869], [10.26, 9.547, 7.815], [0.335, 1.472, 8.934], [4.855, 10.169, 7.742], [3.696, 0.195, 5.401], [7.943, 6.074, 16.109], [0.95, 10.071, 5.488], [0.491, 8.984, 15.244], [6.982, 8.707, 7.843], [5.445, 3.518, 6.672], [4.29, 7.289, 13.892], [4.798, 1.21, 11.458], [2.313, 3.588, 6.305], [0.058, 5.784, 8.081], [3.636, 6.99, 9.77], [4.651, 4.931, 12.537], [0.138, 5.9, 6.466], [1.889, 1.726, 8.537], [4.843, 7.862, 12.542], [4.656, 7.613, 8.647], [2.118, 7.104, 9.18], [0.982, 8.028, 14.052], [8.13, 3.996, 9.89], [2.177, 0.62, 5.862], [10.296, 10.442, 9.144], [1.836, 4.183, 14.735], [2.133, 0.804, 12.044], [8.884, 2.359, 11.758], [8.821, 9.131, 5.784], [3.919, 3.954, 6.214], [5.776, 3.847, 8.262], [0.394, 7.495, 6.116], [2.238, 0.575, 7.47], [6.264, 9.827, 5.602], [5.792, 10.411, 11.507], [7.304, 8.705, 6.23], [3.251, 1.64, 11.23], [0.863, 6.091, 9.408], [1.501, 8.889, 12.756], [8.886, 10.403, 9.808], [6.191, 5.578, 10.222], [3.888, 7.708, 11.195], [2.58, 4.632, 10.983], [7.601, 5.665, 6.312], [6.919, 4.729, 9.066], [8.642, 0.943, 12.507], [5.192, 9.434, 12.632], [7.612, 5.646, 7.934], [3.703, 5.381, 10.091], [9.173, 5.46, 5.865], [10.076, 0.154, 12.454], [2.057, 3.175, 7.853], [10.387, 9.056, 6.272], [0.91, 9.8, 10.255], [5.102, 0.3, 6.258], [6.001, 5.455, 11.848], [5.566, 8.991, 8.608], [1.307, 4.618, 9.97], [0.992, 10.121, 11.836], [8.505, 3.871, 11.475], [7.103, 7.134, 5.775], [6.262, 7.03, 12.236], [1.957, 2.213, 5.439], [0.209, 6.021, 12.095], [1.336, 4.87, 5.955], [5.855, 9.551, 10.102], [9.771, 4.711, 12.065], [1.853, 5.569, 12.186], [10.461, 6.729, 10.626], [3.007, 1.549, 9.66], [7.297, 0.245, 11.924], [4.176, 4.355, 17.324], [3.457, 2.32, 17.2], [8.224, 7.557, 19.617], [1.05, 7.722, 21.733], [6.429, 7.987, 17.744], [7.931, 5.214, 18.976], [8.049, 6.357, 23.209], [9.8, 5.057, 22.838], [4.552, 2.473, 21.736], [4.552, 6.354, 23.205], [9.737, 6.265, 19.124], [8.017, 2.336, 19.594], [8.081, 1.162, 16.022], [8.31, 8.814, 17.922], [6.298, 10.306, 22.835], [6.302, 5.061, 22.836], [9.837, 4.714, 17.618], [6.301, 1.243, 19.073], [6.298, 8.833, 21.443], [4.54, 4.756, 15.41], [1.049, 2.471, 21.737], [1.03, 7.073, 19.666], [1.048, 9.162, 23.258], [8.047, 1.104, 23.212], [4.509, 8.671, 17.772], [9.654, 1.161, 19.102], [9.798, 10.308, 22.836], [2.8, 3.583, 21.452], [9.8, 3.583, 21.45], [8.046, 9.163, 23.255], [4.553, 3.914, 23.262], [2.167, 0.928, 14.948], [10.214, 9.815, 18.525], [4.535, 7.653, 19.652], [2.295, 4.934, 17.824], [4.546, 1.104, 23.208], [9.8, 8.833, 21.446], [2.8, 8.834, 21.446], [2.188, 10.634, 17.564], [8.049, 7.721, 21.731], [2.876, 6.377, 19.09], [10.349, 7.023, 13.295], [4.549, 7.722, 21.731], [2.801, 5.057, 22.838], [1.059, 2.017, 19.492], [1.05, 6.353, 23.206], [4.612, 10.368, 18.883], [6.072, 6.179, 19.047], [9.954, 7.51, 17.518], [9.613, 1.67, 17.168], [0.967, 9.045, 17.188], [7.821, 10.38, 19.051], [8.05, 3.914, 23.262], [8.201, 9.722, 16.193], [9.797, 6.305, 21.25], [7.967, 3.356, 15.802], [8.05, 2.471, 21.738], [4.575, 2.328, 19.596], [1.049, 3.911, 23.266], [2.792, 1.056, 21.251], [8.329, 1.288, 14.042], [2.8, 6.306, 21.252], [9.795, 1.055, 21.253], [2.956, 1.218, 19.078], [4.549, 9.162, 23.259], [6.297, 1.056, 21.252], [3.183, 5.422, 14.124], [2.548, 8.005, 17.775], [1.046, 1.103, 23.21], [6.301, 6.306, 21.248], [6.302, 3.584, 21.449], [2.798, 10.309, 22.836], [2.906, 3.191, 11.623], [4.505, 6.497, 17.443], [7.205, 4.427, 12.321], [4.316, 9.778, 16.05], [8.052, 4.635, 17.036], [1.018, 3.071, 16.974], [0.648, 5.725, 16.065], [4.469, 5.013, 19.383], [1.95, 6.949, 14.728], [6.432, 1.45, 17.113], [4.734, 1.707, 14.719], [5.871, 6.862, 15.491], [6.094, 3.431, 14.228], [6.235, 4.484, 17.573], [8.178, 8.451, 10.367], [3.639, 0.965, 15.816], [1.102, 2.44, 13.584]]}, "run_times": ["melt and quench of 2 cells with the learned potential PET-MAD, 64 runs (161 atoms): 1,928 to 7,036 s each on 4 vCPUs (AMD EPYC, Intel Xeon).", "r²SCAN relaxation, 127 runs (161 atoms): 103 to 718 s each on 16 vCPUs (AMD EPYC, Intel Xeon).", "HSE06 single point, 4 runs (161 atoms): 745 to 790 s each on 16 vCPUs (AMD EPYC, Intel Xeon)."]}